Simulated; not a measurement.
{"formula": "NaLiOsCl6", "space_group": "P-31c", "property": "magnetic ground state among collinear orders", "method": {"name": "r²SCAN", "program": "dft", "known_error": "On insulators without a U in our tests, it told rightly whether a magnet has a net moment or is an antiferromagnet in 124 of 135, missed measured ordered moments by 0.4 μB on average, and gave an order to 9 of 22 that really have none. Its competing phases and elements may have used any of our builds. Put on one zero, their energies agreed within 0.13 meV per atom in nine of ten, but about one magnetic run in fifty ended in another state."}, "notes": ["The moments are spins alone, and a site's is that within a sphere whose radius is about 0.4 of its atom's shortest bond. That holds only a third to three quarters of a 4d or 5d ion's spin.", "The values with spin–orbit coupling rest on a further run, with no atom moved and the spins started along c. All the others leave it out.", "The magnetic orders were compared without spin–orbit coupling, which is strong on Os, and can change which is lowest.", "The nearest spins form triangles, whose three spins can't all be opposed. So a non-collinear order, which this search leaves out, may be lower."], "caution": "Some of these results are doubtful; see the notes after them.", "values": {"magnetic_order": "antiferromagnetic", "kind_of_order_is_decided_in_this_method": true, "net_moment_μB_per_formula_unit": 0.0, "site_moments_μB": {"Os": [1.19, -1.19], "Cl": [0.05, -0.05]}, "with_spin_orbit": {"sizes_of_spin_moments_μB": {"Os": 1.09}}, "without_it_on_the_same_k_points": {"sizes_of_spin_moments_μB": {"Os": 1.19}}, "list_of_orders_from_another_structure_or_filling": [{"order": "the ground state's order (spins opposed in 2/3 of the Os–Os pairs at 6.32 Å and half at 7.01 Å)", "energy_meV_per_magnetic_atom": -70}, {"order": "spins opposed in 2/3 of the Os–Os pairs at 6.32 Å and 2/3 at 7.01 Å", "energy_meV_per_magnetic_atom": -66}, {"order": "spins opposed in 2/3 of the Os–Os pairs at 6.32 Å and 1/3 at 7.01 Å", "energy_meV_per_magnetic_atom": -65}, {"order": "spins opposed in none of the Os–Os pairs at 6.32 Å and all at 7.01 Å", "energy_meV_per_magnetic_atom": -5.5}, {"order": "parallel spins", "energy_meV_per_magnetic_atom": 0}]}, "structure": {"cell": {"a": 6.329, "c": 11.988}, "sites": [["Na", "2b", 0, 0, 0], ["Li", "2c", "1/3", "2/3", 0.25], ["Os", "2d", "2/3", "1/3", 0.25], ["Cl", "12i", 0.0237, 0.3712, 0.6375]], "relaxed_in": "r²SCAN", "starting_structure": "a calculated one from the Alexandria database"}, "ground_state": {"method": "r²SCAN", "program": "dft", "energy_above_hull_meV_per_atom": 10}, "notes_on_the_results": {"notes": ["By their coarse meshes of k-points, the list's energies can be several meV off.", "Spins are opposed in 2/3 of the Os–Os pairs at 6.33 Å and in half at 7.02 Å. With its spins parallel, the net moment is 2.00 μB per formula unit, which counts the spin outside the spheres too.", "This is the lowest state found from nine collinear starts. The list's distances and energies, per Os, are from rougher runs with fewer k-points, on the structure to which parallel spins first relaxed. With the two compared states relaxed and with the full k-points, this state lies 4.8 meV per Os below parallel spins. The list leaves out further states, from −2.7 up. In the list, the states at −5.5 and 0 are metals.", "Parallel spins gain 70 meV per Os on leaving the crystal's symmetry, under which the electrons share a degenerate level's orbitals equally. That comes from filling some of those orbitals rather than others, together with the distortion, and mostly from the filling if the atoms hardly move. The comparison of the orders allows for it.", "In its magnetic order, a distortion strains the crystal by up to 0.3% and shifts atoms by up to 0.03 Å, which is averaged out in the structure that is given.", "The list is from before parallel spins gained 70 meV per Os, so its differences hold much of that gain, and aren't couplings of the spins.", "Without a U, the gap in r²SCAN of a compound with moments on an open d shell can be several times too narrow.", "By the formula's charges, its Os has four 5d electrons, and in an octahedron spin–orbit coupling usually leaves such an ion with no moment (J = 0). So the real crystal may well have no moments on Os, and no order of them. In our tests K₂OsBr₆ and Ba₂YIrO₆ kept their moments even with the coupling, though both are really non-magnetic (Warzanowski et al., doi:10.1103/PhysRevB.108.125120, 2023; and Hammerath et al., arXiv:1707.06027, 2017)."]}}